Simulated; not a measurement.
{"formula": "VRu2Rh5", "space_group": "Fmm2", "property": "orbital make-up of the electronic states", "method": {"name": "r²SCAN, with Löwdin's projections of the states", "program": "our DFT code", "known_error": "In our tests on 61 crystals, our DFT code and VASP agreed within 0.05 eV on a centre and 1 point on a share nine times in ten, but another choice of orbitals often changes a share by 10 to 60% of itself, and typically moves a centre by 0.1 eV, or by 0.3 for an early metal's d and 0.7 for a metal's p."}, "notes": ["Our DFT code projects the states on free atoms' orbitals, made orthogonal by Löwdin's method, and our own script averages over energy, so counts and shares are approximate.", "A shell's centre is the mean energy of the middle 80% of its filled states, over all its element's atoms, and its marks are the means around their 10% and 90% points. Its count includes its share of the bonds, so a formally empty shell has one too.", "Energies are from the Fermi level, and states are counted down to −12 eV, or −17 for V 3d. A shell may have gaps between its marks, so its centre is a mean and needn't be a level. Weight in a distant band can pull a mark far out, and the centre too.", "Densities of states are of both spins, and are converged to about 5%, except beside narrow peaks and in dips. Those at the Fermi level are averaged over about 0.1 eV, so beside a steep edge they take in its tail.", "The rest of the states lies in shells that aren't named, such as most elements' outer s, or in no orbital, as between the atoms. Most metals' empty p shells aren't projected on, so their neighbours' counts and shares take in part of that weight."], "structure": {"cell": {"a": 5.378, "b": 8.579, "c": 9.386}, "sites": [["V", "4a", 0, 0, 0], ["Ru", "8c", 0, 0.247, 0.1587], ["Rh", "4a", 0, 0, 0.4971], ["Rh", "8b", 0.25, 0.25, 0.4116], ["Rh", "8d", 0.2506, 0, 0.2438]], "relaxed_in": "r²SCAN", "starting_structure": "a calculated one from the Alexandria database"}, "values": {"filled_shells": {"V 3d": {"electrons_per_atom": 3.8, "centre_eV": -2.39, "lower_mark_eV": -5.2, "upper_mark_eV": -0.4}, "Ru 4d": {"electrons_per_atom": 7.2, "centre_eV": -3.21, "lower_mark_eV": -5.7, "upper_mark_eV": -0.8}, "Rh 4d": {"electrons_per_atom": 8.2, "centre_eV": -3.46, "lower_mark_eV": -5.7, "upper_mark_eV": -1.1}}, "states_at_the_fermi_level_per_eV_per_atom": 1.06, "mean_states_per_eV_per_atom_in_ranges_from_the_fermi_level": {"−1.5 to 0 eV": 0.9, "−0.3 to 0 eV": 0.87, "0 to 0.3 eV": 1.26, "0 to 1.5 eV": 1.31}, "shares_at_the_fermi_level_percent": {"Rh 4d": 53, "Ru 4d": 28, "V 3d": 14, "the rest": 5}, "states_at_the_fermi_level_per_eV_per_atom_of_its_element": {"V 3d": 1.14, "Ru 4d": 1.18, "Rh 4d": 0.9}}, "ground_state": {"method": "r²SCAN", "program": "our DFT code", "energy_above_hull_meV_per_atom": 52, "magnetic_order": "none"}, "notes_on_the_results": {"notes": ["Within 1.5 eV of the Fermi level the density of states, per eV and atom and averaged over about 0.1 eV, is highest (1.46) at +0.95 eV. Within 1.5 eV of the Fermi level it is lowest (0.75) at −0.50 eV."]}, "run_times": {"this_property": ["Our DFT code, r²SCAN single point with density of states (8 atoms, 9×9×9 k-mesh, 16×16×16 k-mesh for the density of states): 43 s on 16 vCPUs (AMD EPYC)."]}}